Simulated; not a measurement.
{"formula": "GaSb", "space_group": "F-43m", "property": "point defect", "of": {"defect": "Er on Ga's site"}, "method": {"name": "HSE06 supercell at one k-point, with the atoms relaxed from where r²SCAN+rVV10 left them after a search in PBEsol, and corrected for its size, with r²SCAN+rVV10's changes of energy in a larger supercell of 128 atoms, with the 4f electrons of Er held in the core, as many as Er³⁺ has", "program": "VASP 6.6.1, with our DFT code for the band gap and the permittivities, and pydefect 0.10.1 for the correction", "known_error": "This sort of defect wasn't checked systematically, but donors' levels deeper than 0.1 eV were 0.3 eV from measured ones on average, and anion vacancies' 0.5 eV; any level at which the 4f shell of Er gains or loses an electron is missing, and so is any charge that needs one; those tests had no larger supercell and no relaxation in the hybrid."}, "notes": ["Charges from +2 to −4 were calculated, in a supercell of 54 atoms whose images lie 12.9 Å apart. There, at one mean-value k-point, away from Γ, VASP relaxed 28 defect structures with PBEsol, and then, with r²SCAN+rVV10, the best at each charge that the defect held. A relaxation stops, often at its first step in the second functional, once it is predicted to gain under 4 meV more in the first or 8 meV in the second, and that gain is counted. One that runs out of steps may have up to 50 meV left. The size correction (after Kumagai and Oba) uses a static permittivity of 16.2. Across a direct gap of only 0.52 eV that permittivity may be too large, and so the correction too small.", "The 4f electrons of Er are held in the core, so any band edge, level or trapping that they would bring is left out.", "The remaining notes are on the crystal's structure and ground state.", "Without spin–orbit coupling, a narrow gap in r²SCAN+rVV10 of a compound of Sb, Te, Hg or Tl can be too wide as well as too narrow.", "With spin–orbit coupling a gap in r²SCAN+rVV10 is usually too narrow, so it needn't be nearer the real one than the gap without."], "caution": "Some of these results are doubtful; see the notes after them.", "values": {"host_band_gap_eV": 0.87, "stable_charges": [0], "transition_levels": []}, "structure": {"cell": {"a": 6.104}, "sites": [["Ga", "4a", 0, 0, 0], ["Sb", "4c", 0.25, 0.25, 0.25]], "relaxed_in": "r²SCAN+rVV10", "starting_structure": "a calculated one from the Materials Project"}, "ground_state": {"method": "r²SCAN+rVV10", "program": "our DFT code", "energy_above_hull_meV_per_atom": 0, "magnetic_order": "none"}, "notes_on_the_results": {"notes": ["VASP then relaxed the perfect cell and six of the defect's structures in HSE06, on the same lattice but without dispersion forces. The perfect cell's atoms hardly moved. The valence-band top is the perfect cell's highest level, moved by r²SCAN's step from its k-point to the true top, and the gap of 0.9 eV is HSE06's by our DFT code. These values leave out spin–orbit coupling, which narrows the ground state's gap by 0.22 eV.", "With r²SCAN+rVV10, VASP also relaxed the states that are stable or nearly so in a larger supercell, of 128 atoms whose images lie 17.3 Å apart, and corrected them likewise. That changed their energies by +0.17 eV at 0 and +0.13 eV at −1. HSE06 wasn't run in that cell, and its energies at those charges are given the same changes.", "The defect is neutral at every Fermi level, with no level found in the gap. No positive state was found to be stable in the gap (though the crossing (+2/0) lies only 0.07 eV inside the valence band). No negative state was found to be stable in the gap (though the crossing (0/−1) lies only 0.43 eV inside the conduction band).", "Counting from the valence-band top, the study from r²SCAN+rVV10's energies, in the same gap, has no level in the gap.", "At a charge of 0, it has 6 Sb at 2.91 to 3.25 Å and 3 Ga at 2.98 to 3.01 Å, where Ga had 4 Sb at 2.64 Å, and lies 2.3 Å off the site.", "At a charge of +2 it can rearrange, but the best such structure that was found misses being stable by 0.15 eV where it comes nearest: it has 4 Sb at 2.94 to 3.05 Å, where Ga had 4 Sb at 2.64 Å, and lies 1.2 Å off the site, and 2 Sb atoms have moved 0.7 to 0.8 Å away from the defect's site.", "The defect's own relaxation in HSE06 gained 0.02 eV at +2, 0.01 eV at 0, 0.01 eV at −1, 0.03 eV at −2, 0.02 eV at −3 and 0.02 eV at −4.", "At a charge of 0 it has moved so far that it is really an interstitial beside a vacancy. An electron that might trap itself beside it wasn't sought. Only the nearest neighbours are listed, so longer bonds may be left out."]}, "run_times": {"this_property": ["Our DFT code, r²SCAN single point, 2 runs (2 atoms): 3 s (6×6×6 k-mesh) and 4 s (9×9×9 k-mesh) on 4 vCPUs (AMD EPYC).", "Our DFT code, r²SCAN single point with band energies, 3 runs (2 atoms, 7×7×7 k-mesh): from 3 s (bands at 9 k-points) to 5 s (bands at 83 k-points) on 4 vCPUs (AMD EPYC), summing to 12 s.", "Our DFT code, HSE06 single point with band energies (2 atoms, 7×7×7 k-mesh, bands at 3 k-points): 19 s on 16 vCPUs (AMD EPYC).", "Our DFT code, r²SCAN DFPT Γ-point phonons, permittivity and Born charges with their ground state (2 atoms, 9×9×9 k-mesh, 9×9×9 k-mesh for the density and further k-points of its own for the field's response): 13 s on 4 vCPUs (AMD EPYC).", "pydefect, finite-size charge corrections, 36 runs: 2 to 3 s each on 4 vCPUs, summing to 74 s.", "Its runs, timed or not, include those on the perfect crystal, and the semilocal search for the defect's structures."]}}